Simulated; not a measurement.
{"formula": "Fe2C", "space_group": "Pnnm", "property": "magnetic ground state among collinear orders", "method": {"name": "r²SCAN", "program": "dft", "known_error": "On metals of V to Ni other than oxides and halides in our tests, it told rightly whether a magnet has a net moment or is an antiferromagnet in 82 of 96, made strong magnets' net moments 14% too large on average, and gave moments to 13 of 22 that have no magnetic order. Its competing phases and elements may have used any of our builds. Put on one zero, their energies agreed within 0.13 meV per atom in nine of ten, but about one magnetic run in fifty ended in another state."}, "notes": ["The moments are spins alone, and a site's is that within a sphere whose radius is about 0.4 of its atom's shortest bond.", "Moments that are too large can reverse the polarisation's sign, as they do in iron.", "r²SCAN puts the magnetic metals Cr, Fe and Co too low in energy beside many of their compounds, so one that has been made can seem unstable, most of all where that element is among its competing phases.", "In our tests r²SCAN made most magnetic metals' net moments too large, a few by over half. A weak moment can be several times too large, and even a large one may not be real."], "caution": "Some of these results are doubtful; see the notes after them.", "structure": {"cell": {"a": 4.215, "b": 4.815, "c": 2.798}, "sites": [["Fe", "4g", 0.2492, 0.3419, 0], ["C", "2a", 0, 0, 0]], "relaxed_in": "r²SCAN", "starting_structure": "a calculated one from the Materials Project"}, "values": {"magnetic_order": "ferromagnetic", "kind_of_order_is_decided_in_this_method": false, "net_moment_μB_per_formula_unit": 3.84, "magnetisation_T": 1.58, "site_moments_μB": {"Fe": 1.94, "C": -0.16}, "spin_polarisation_at_fermi_level_percent": -68, "list_of_orders": [{"order": "parallel spins", "energy_meV_per_magnetic_atom": 0}, {"order": "spins opposed in none of the other Fe–Fe pairs at 2.59 Å, all of the bridged Fe–Fe pairs at 2.61 Å, half of the Fe–Fe pairs at 2.68 Å and 2/3 at 2.79 Å", "energy_meV_per_magnetic_atom": 30}, {"order": "spins opposed in none of the other Fe–Fe pairs at 2.59 Å, all of the bridged Fe–Fe pairs at 2.61 Å, half of the Fe–Fe pairs at 2.68 Å and 1/3 at 2.79 Å", "energy_meV_per_magnetic_atom": 39}, {"order": "spins opposed in all of the other Fe–Fe pairs at 2.59 Å, all of the bridged Fe–Fe pairs at 2.61 Å, all of the Fe–Fe pairs at 2.68 Å and none at 2.79 Å", "energy_meV_per_magnetic_atom": 129}]}, "measured": ["Measured on Fe2C (ε): saturation moment per atom 1.15 μB.", "Measured on Fe2C (χ, C2/c): saturation moment per atom 1.17 μB."], "ground_state": {"method": "r²SCAN", "program": "dft", "energy_above_hull_meV_per_atom": 199}, "notes_on_the_results": {"notes": ["By their coarse meshes of k-points, the list's energies can be several meV off.", "The polarisation is averaged over about 0.1 eV, and is negative since it favours the minority spin.", "The magnetic order is undecided, since the lowest states are too close to rank with confidence. One of them has opposed spins and no net moment, and the values are for another.", "This is the lowest state found from 21 collinear starts. The list's distances and energies, per Fe, are from rougher runs with fewer k-points, on the structure relaxed from parallel spins. With the two compared states relaxed and with the full k-points, the best other state lies 3.0 meV per Fe higher. The best other state turns over less often than the simplest orders do, as with two layers up and two down, or unevenly, as with one spin in four. Against parallel spins, the lowest of the simplest lies at +32 meV per Fe with the full k-points. The list leaves out further states, from +46 up.", "The best other state, which lay at +30 meV per Fe in the rougher runs, has relaxed into a structure that differs from the ground state's by a strain of up to 3.1% and shifts of up to 0.03 Å. A start with parallel spins that is relaxed from there reaches no clearly lower form."]}}